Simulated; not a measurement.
{"formula": "C5H4N2O5Pb", "space_group": "P2_1/c", "property": "relaxed structure and formation energy", "method": {"name": "r²SCAN+rVV10", "program": "dft", "known_error": "On molecular and organic crystals with hydrogen in our tests, none with a Hubbard U, it put 14 formation energies 0.1 eV per atom below their measured enthalpies, and made volumes 5% too small, on average. Its competing phases and elements may have used any of our builds. Put on one zero, their energies agreed within 0.13 meV per atom in nine of ten, but about one magnetic run in fifty ended in another state."}, "notes": ["The values with spin–orbit coupling rest on a further run, with no atom moved. All the others leave it out. In our tests on four compounds of Pb, formation energies lay 0.12 eV per atom below measured enthalpies on average without the coupling, and 0.03 below with it.", "The hull is built from a list of measured and predicted phases of these elements, in the same method. Most of those were relaxed by a learned potential and then loosely by DFT, which in a few left the potential's cell as it was.", "Without spin–orbit coupling, which lowers free atoms of Tl, Pb, Bi and Po, the cohesive energy is too high.", "The formation energy leaves out zero-point energy, which matters with so much hydrogen, and in our tests those of compounds rich in N–H bonds lay 0.06 to 0.19 eV per atom below their measured enthalpies.", "An organic compound can lie far above the hull and still keep, since its bonds change only over high barriers.", "The groups are judged by their atoms' distances, and leave out bonds to metals.", "A label such as C1 counts that element's sites, in the structure's order.", "The formation energy is relative to fcc Pb, graphite, O₂ molecules, N₂ molecules and H₂ molecules.", "Another structure of this formula may hold other molecules, as an isomer does, and then isn't a form of the same compound.", "The gap in r²SCAN+rVV10 is typically 20 to 30% too narrow, by our tests."], "values": {"formation_energy_eV_per_atom": -0.76, "energy_above_hull_meV_per_atom": 95, "cohesive_energy_eV_per_atom": 5.16, "band_gap_eV": 3.03, "gap_is_direct": true, "least_direct_gap_eV": 3.03, "density_g_per_cm3": 3.71, "volume_Å3_per_atom": 9.98, "magnetic_order": "none", "formation_energy_with_spin_orbit_eV_per_atom": -0.739, "band_gap_with_spin_orbit_eV": 3.01, "least_direct_gap_with_spin_orbit_eV": 3.02, "covalent_groups_of_non_metals_per_formula_unit": {"C5H2N2O4": 1, "H2O": 1}, "dimensions_of_bonding": 2, "is_polar": false, "nearest_neighbours_Å": {"O–H": 0.98, "N–H": 1.03, "C–H": 1.09, "C–O": 1.25, "C–N": 1.33, "C–C": 1.39, "Pb–O": 2.44}, "neighbours": {"Pb": "7 O at 2.44 to 3.00 Å and 1 N at 2.67 Å [1 more O at 3.23 Å]", "C1": "1 H at 1.09 Å, 1 N at 1.33 Å and 1 C at 1.39 Å (N–C–C 126°)", "C2": "2 O at 1.27 Å (120° apart) and 1 C at 1.46 Å", "C3": "1 O at 1.25 Å and 2 N at 1.36 and 1.37 Å", "C4": "3 C (1 at 1.39, 1 at 1.43 and 1 at 1.46 Å)", "C5": "1 O at 1.25 Å, 1 N at 1.38 Å and 1 C at 1.43 Å", "O1 and O5": "1 C at 1.27 Å and 2 Pb at 2.49 to 2.90 Å", "O2": "2 H at 0.98 and 0.99 Å (102° apart) and 1 Pb at 2.44 Å", "O3": "1 C at 1.25 Å and 1 Pb at 3.00 Å (C–O–Pb 135°)", "O4": "1 C at 1.25 Å and 1 Pb at 2.55 Å (C–O–Pb 136°)", "N1": "2 C at 1.33 and 1.36 Å (118° apart) and 1 Pb at 2.67 Å", "N2": "1 H at 1.03 Å and 2 C at 1.37 and 1.38 Å (C–N–C 126°)", "H1": "1 C at 1.09 Å", "H2": "1 O at 0.99 Å, facing 1 O at 1.64 Å (O–H···O 161°)", "H3": "1 O at 0.98 Å, facing 1 O at 1.80 Å (O–H···O 147°)", "H4": "1 N at 1.03 Å, facing 1 O at 1.79 Å (N–H···O 166°)"}, "shortest_distances_of_other_pairs_Å": {"Pb–C": 3.1}, "lowest_mixture_of_other_formulas": [{"formula": "PbCO3", "space_group": "Pnma", "share_of_atoms": 0.294, "formation_energy_eV_per_atom": -1.531, "structure_is_from": "the Materials Project"}, {"formula": "NH4HCO3", "space_group": "Pccn", "share_of_atoms": 0.294, "formation_energy_eV_per_atom": -0.965, "structure_is_from": "the Materials Project"}, {"formula": "C", "share_of_atoms": 0.191}, {"formula": "NH4CH2O2N", "space_group": "Ibam", "share_of_atoms": 0.162, "formation_energy_eV_per_atom": -0.731, "structure_is_from": "the Materials Project"}, {"formula": "N2", "space_group": "P4_2/mnm", "share_of_atoms": 0.059, "formation_energy_eV_per_atom": -0.047, "structure_is_from": "the Materials Project"}], "energy_above_that_mixture_meV_per_atom": 95}, "measured": ["Measured at an unlisted temperature: a = 7.000 Å, b = 16.468 Å, c = 6.539 Å and β = 111.81° (Chen et al., Journal of Solid State Chemistry, 2011; COD 1563261). The relaxed volume is 3.1% smaller. In the measured cell, the relaxed fractional coordinates put every atom but H within 0.07 Å of its measured place, and every H within 0.24 Å. A measured place of H is often rough, above all where it was found with X-rays, which hardly see H and put it too near the atom that it is bonded to.", "Measured: volume 10.29 Å³/atom (273 K, diffraction).", "Measured: volume 11.08 Å³/atom (295 K, diffraction)."], "structure": {"cell": {"a": 6.99, "b": 16.444, "c": 6.324, "beta": 111.05}, "sites": [["Pb", "4e", 0.2238, 0.0694, 0.4686], ["C", "4e", 0.0791, 0.7486, 0.7792], ["C", "4e", 0.2373, 0.6126, 0.8464], ["C", "4e", 0.2535, 0.6299, 0.3346], ["C", "4e", 0.2556, 0.7013, 0.8458], ["C", "4e", 0.449, 0.7424, 0.9114], ["O", "4e", 0.0601, 0.5808, 0.7923], ["O", "4e", 0.2447, 0.0717, 0.0917], ["O", "4e", 0.2595, 0.5542, 0.3297], ["O", "4e", 0.3754, 0.2127, 0.526], ["O", "4e", 0.3946, 0.5674, 0.9037], ["N", "4e", 0.0723, 0.6707, 0.2719], ["N", "4e", 0.4324, 0.6738, 0.4019], ["H", "4e", 0.0693, 0.2188, 0.7739], ["H", "4e", 0.1151, 0.0824, 0.9623], ["H", "4e", 0.2867, 0.019, 0.0495], ["H", "4e", 0.4357, 0.1409, 0.072]], "relaxed_in": "r²SCAN+rVV10", "before_relaxation": {"source": "a measured one from the Crystallography Open Database", "space_group": "P2_1/c", "cell": {"a": 7, "b": 16.468, "c": 6.539, "beta": 111.81}, "sites": [["Pb", "4e", 0.2215, 0.0695, 0.463], ["C", "4e", 0.0779, 0.7486, 0.7832], ["C", "4e", 0.2331, 0.6127, 0.852], ["C", "4e", 0.2538, 0.6296, 0.3345], ["C", "4e", 0.2553, 0.7011, 0.8506], ["C", "4e", 0.4465, 0.742, 0.9083], ["O", "4e", 0.0576, 0.5821, 0.8005], ["O", "4e", 0.2415, 0.0701, 0.0961], ["O", "4e", 0.262, 0.5544, 0.3268], ["O", "4e", 0.3772, 0.2122, 0.5293], ["O", "4e", 0.3932, 0.5678, 0.9065], ["N", "4e", 0.073, 0.6697, 0.2741], ["N", "4e", 0.4328, 0.6741, 0.3993], ["H", "4e", 0.0476, 0.2217, 0.7591], ["H", "4e", 0.1341, 0.089, 0.9963], ["H", "4e", 0.272, 0.0239, 0.0594], ["H", "4e", 0.4536, 0.1474, 0.0625]]}}, "notes_on_the_results": {"notes": ["DFT reaches this structure both by itself and after a learned potential has taken the relaxation's first steps. No distortion of lower symmetry was looked for, except any that an order of spins or orbitals brings, so the crystal may be unstable against one.", "Through its 7 O and 1 N, Pb shares edges with 2 Pb. That count leaves out C.", "The strongest bonds, judged by their lengths, form layers, and the shortest contact between those is O–H at 1.64 Å. Between atoms other than H it is O–O at 2.60 Å.", "Another structure of this formula, a measured one (COD 2015677) in space group P2_1/c too but with its atoms arranged differently, lies 26 meV per atom above the crystal.", "No moments survive from a start with parallel spins.", "The band gap is direct, at the zone-boundary point k = (0.5, 0, 0). The valence bands are as high at a point near k = (0.52, 0, −0.14), to within 0.01 eV. Here k is in the reciprocal axes of the conventional cell."]}, "run_times": {"relaxation_and_ground_state": ["The learned potential PET-MAD, first guess at the structure, which DFT may not use (68 atoms): 37 s on 4 vCPUs (AMD EPYC).", "r²SCAN+rVV10 single point, 3 runs (68 atoms): from 10 s (10 k-points) to 28 s (16 k-points, spin-polarised) on 16 vCPUs, summing to 60 s.", "r²SCAN+rVV10 relaxation, 4 runs (68 atoms): from 13 s (10 k-points, 4 steps) to 30 s (16 k-points, 12 steps) on 16 vCPUs (AMD EPYC), summing to 92 s.", "r²SCAN+rVV10 single point with band energies, 2 runs (68 atoms, 16 k-points): 23 s (bands at 24 k-points) and 28 s (bands at 58 k-points) on 16 vCPUs (AMD EPYC).", "r²SCAN+rVV10+SOC single point with band energies (68 atoms, 10 k-points, bands at 15 k-points): 39 s on 16 vCPUs (AMD EPYC).", "Together these used 67 vCPU-minutes."]}}